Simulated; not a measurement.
{"step": "CHCHCHCHCHCH* + O* → CHCHCHCHCCH* + OH*", "face": "W(110)", "about": "Part of a network of reactions for the thermal atomic layer deposition of W on itself. The slab was cut from the crystal at rev-vdW-DF2's lattice (a = 3.172 Å), and is 6.7 Å thick, with its lowest 50% of atoms held. In rev-vdW-DF2's tests of this slab with Cl, CO and an adatom, a finer k-mesh than the energies' moved an energy of adsorption by up to 0.04 eV (2.1%), a wider cell (where the site was the same) by 0.010 eV (0.5%), and more held layers by 0.02 eV (0.8%), where the percentages are of those energies' mean size.", "method": "Plane-wave PAW DFT in our DFT code. rev-vdW-DF2 made the structures and vibrations, from starts that learned potentials proposed, and r²SCAN+rVV10, optB88-vdW and RPBE are single points on those structures. optB88-vdW is close kin to rev-vdW-DF2, so their agreement shows little, and RPBE has no dispersion, so it binds large fragments too weakly. A star marks what is adsorbed. Each fragment is alone in its cell on a clean face, where a film that grows is crowded and rough. Energies are electronic, with no zero-point energy unless they say so. The slab is W64, with its lowest 32 atoms held, in a cell of 1.14 nm² by 22.5 Å, with a dipole correction. Its k-mesh is 3×3 for structures and 3×3 for energies, which are extrapolated from a Gaussian smearing of 0.2 eV. Each energy had a search for lower electronic states. rev-vdW-DF2's also tested for a magnet, and the other methods have spin only where it found one. Wavenumbers are with the slab held still, so by the reduced mass the stretch of a bond to one of its atoms is too low, by up to about half where that atom is much the lighter. Reactants and products are each at their lowest found, and apart, from runs that aren't among those timed here. Atoms count as bonded within 1.22 times the sum of their covalent radii plus 0.1 Å, and hollows of different stacking aren't told apart.", "search": "The learned potential PET-MAD began 18 scans and 40 guesses with the bonds half made, and refined the lowest, which it also tried at 24 other places. Another learned potential climbed from 32 copies of the lowest tops. DFT tried 3 of the lowest paths, and a lower one may exist. Moves between sites and conformers are taken to be faster than the step. One calculator jumped between all these structures, which is the likely cause of any warning on its trajectory's energy.", "known_errors": ["Against 15 barriers of small molecules on Ru, Rh, Ir and NiAl, derived from measurements (three are those of functionals that match molecular beams, one of them RPBE), the mean absolute error was 0.41 eV (46% of the mean size) in rev-vdW-DF2, 0.50 (55%) in r²SCAN+rVV10, 0.35 (39%) in optB88-vdW and 0.16 (18%) in RPBE. On average rev-vdW-DF2 put the 7 from the gas 0.56 eV (77%) too low, the 5 splittings on the surface 0.29 eV (31%) too low and the 3 recombinations 0.28 eV (22%) too high. In rev-vdW-DF2, 29 differences between them of over 0.2 eV (0.87 on average) were 58% off, and 86% had the right sign. So rev-vdW-DF2 missed our pass mark (0.2 eV and 25%, with differences under 50% off and 85% right in sign). RPBE met it. Trends between faces are barely tested. No measured case had a halogen, a precursor or a large ligand, or was on Mo or a silicide.", "A random 162 steps were searched again on PET-MAD alone, about three times as hard and from another seed. In rev-vdW-DF2 its top was over 0.1 eV lower (about 14% of a typical barrier) in 24, and that much higher in 11. Only 10 of the lower ones were converged saddles that lead to the products, and those were at most 0.5 eV lower.", "As a test of the program alone, VASP made r²SCAN+rVV10 single points on the same structures for 1099 steps of smaller fragments without spin. Its barriers differed from our DFT code's by a mean 0.004 eV (0.6% of their mean size), and by at most 0.03."], "outcome": "The top is a saddle that was converged on DFT's forces, with a negative curvature along its mode. DFT relaxations from its two sides gave the structures before and after it. Those could stop at 0.05 eV/Å, so either may be a shelf and no true minimum.", "top_above_the_reactants_eV": {"rev-vdW-DF2": 1.59, "r²SCAN+rVV10": 1.68, "optB88-vdW": 1.71, "RPBE": 1.68, "range": "0.12 eV, 7% of their mean size (0.12 eV without RPBE)"}, "reaction_energy_eV": {"rev-vdW-DF2": 0.34, "r²SCAN+rVV10": 0.32, "optB88-vdW": 0.37, "RPBE": 0.31, "range": "0.06 eV, 18% of their mean size (0.05 eV without RPBE)", "signs": "agree"}, "rates": {"about": "By transition-state theory, at kT/h over the highest in free energy of the top and the two sides, with no tunnelling, diffusion or count of equivalent paths. Where two fragments meet, a constant is per site, and is to be multiplied by both coverages. The adsorbate's atoms vibrate harmonically on a rigid slab, with imaginary modes and those under 50 cm⁻¹ raised to that, which understates the entropy of what is loosely bound.", "°C": [200, 300, 400], "forward": {"rev-vdW-DF2_zero_point_change_to_the_top_eV": -0.16, "rev-vdW-DF2_prefactor_over_the_top_at_300_°C_per_s": "7.0e+12", "log10_rate_constant_per_s": {"rev-vdW-DF2": [-2.5, 0.3, 2.2], "r²SCAN+rVV10": [-3.4, -0.5, 1.5], "optB88-vdW": [-3.7, -0.8, 1.3], "RPBE": [-3.4, -0.5, 1.6], "range": [1.2, 1.1, 0.9], "range_without_RPBE": [1.2, 1.1, 0.9]}}, "backward": {"rev-vdW-DF2_zero_point_change_to_the_top_eV": -0.18, "rev-vdW-DF2_prefactor_over_the_top_at_300_°C_per_s": "5.0e+12", "log10_rate_constant_per_s": {"rev-vdW-DF2": [1.2, 3.2, 4.7], "r²SCAN+rVV10": [0.1, 2.3, 3.9], "optB88-vdW": [0.3, 2.5, 4.0], "RPBE": [0.0, 2.3, 3.9], "range": [1.2, 0.9, 0.8], "range_without_RPBE": [1.1, 0.9, 0.8]}}}, "in_rev-vdW-DF2": {"apart": {"CHCHCHCHCHCH*": "C to 3 W (×2); C to 2 W (×3); C to 1 W; H to 1 W", "O*": "O to 3 W", "CHCHCHCHCCH*": "C to 3 W (×3); C to 1 W (×2); C to 2 W; H to 1 W", "OH*": "O to 3 W"}, "along_the_path": {"before": {"eV_against_the_top_on_the_structures_mesh": -0.81, "parting_C9–H10_Å": 1.11, "forming_H10–O13_Å": 2.02, "bonded": "C to 3 W (×2); C to 2 W (×4); O to 3 W"}, "top": {"eV_against_the_top_on_the_structures_mesh": 0.0, "parting_C9–H10_Å": 1.49, "forming_H10–O13_Å": 1.24, "bonded": "C to 3 W (×2); C to 2 W (×4); H to 1 W; O to 2 W"}, "after": {"eV_against_the_top_on_the_structures_mesh": -0.61, "parting_C9–H10_Å": 2.55, "forming_H10–O13_Å": 0.98, "bonded": "C to 3 W (×2); C to 2 W (×4); O to 2 W"}}, "at_the_top": {"bonds_to_the_slab_Å": {"C1–W(s)": [2.22, 2.22, 2.31], "C3–W(s)": [2.37, 2.43], "C5–W(s)": [2.19, 2.47], "C7–W(s)": [2.44, 2.45], "C9–W(s)": [2.16, 2.21], "H10–W(s)": [2.13], "C11–W(s)": [2.22, 2.3, 2.32], "O13–W(s)": [2.03, 2.08]}, "own_bonds_Å": {"C1–C3": 1.5, "C3–C5": 1.5, "C5–C7": 1.5, "C7–C9": 1.49, "C9–C11": 1.51, "H10–O13": 1.24}, "bader_charge_e": -3.42, "bader_charges_e": {"C1": -0.78, "C3": -0.25, "C5": -0.39, "C7": -0.23, "C9": -0.57, "C11": -0.7, "O13": -1.1}, "work_function_eV": {"clean": 5.02, "with_it": 4.38}, "d_band_centre_of_the_bonded_atoms_when_clean_eV": 0.0, "largest_move_of_a_slab_atom_Å": 0.17, "wavenumbers_cm-1": "1408i 183 235 268 296 321 325 367 406 428 451 469 473 483 531 554 580 649 681 700 808 855 891 959 1000 1027 1048 1061 1072 1082 1158 1222 1229 1321 2687 2846 2910 2957 3003", "structure_Å": "C1 0.00 0.00 1.53; H2 0.64 -0.40 2.35; C3 -1.02 1.02 1.95; H4 -0.80 1.69 2.79; C5 -2.39 0.39 1.87; H6 -2.39 -0.69 2.16; C7 -3.72 1.06 2.02; H8 -3.83 1.83 2.80; C9 -4.88 0.21 1.63; H10 -5.16 -1.24 1.83; C11 -6.32 0.67 1.56; H12 -6.77 1.08 2.48; O13 -5.97 -2.10 1.47; W(s) -1.47 -1.03 0.07; W(s) 1.32 -0.98 0.04; W(s) 0.40 1.62 0.07; W(s) -2.34 1.66 0.09; W(s) -5.04 1.70 0.07; W(s) -4.14 -1.03 -0.03; W(s) -7.05 -0.96 0.11; W(s) -7.80 1.63 0.05; W(s) -5.99 -3.57 0.07"}}, "run_times": ["a search for a fragment's poses with the learned potential PET-MAD (76 atoms): 340 s on 16 vCPUs (AMD EPYC).", "a search for a step's saddles with the learned potential PET-MAD (77 atoms): 360 s on 16 vCPUs (Intel Xeon).", "rev-vdW-DF2 search for a saddle and its ends in our DFT code, with the learned potential PET-MAD choosing the steps (77 atoms): 1,255 s on 16 vCPUs (AMD EPYC).", "rev-vdW-DF2 relaxation of a slab in our DFT code (64 atoms): 78 s on 16 vCPUs (Intel Xeon).", "rev-vdW-DF2 single point on a slab in our DFT code, with a search for lower electronic states, 3 runs (64 to 77 atoms): 35 to 337 s each on 16 vCPUs (AMD EPYC).", "r²SCAN+rVV10 single point on a slab in our DFT code, with a search for lower electronic states, 2 runs (64 to 77 atoms): 196 to 529 s each on 16 vCPUs (Intel Xeon).", "optB88-vdW single point on a slab in our DFT code, with a search for lower electronic states, 2 runs (64 to 77 atoms): 52 to 75 s each on 16 vCPUs (AMD EPYC).", "RPBE single point on a slab in our DFT code, with a search for lower electronic states, 2 runs (64 to 77 atoms): 36 to 58 s each on 16 vCPUs (AMD EPYC).", "searches for saddles and their ends with a learned potential, and not DFT (77 atoms): 13 s on one shared H100.", "rev-vdW-DF2 force constants of an adsorbate by finite differences in our DFT code, 3 runs (77 atoms): 529 to 2,113 s each on 16 vCPUs (AMD EPYC, Intel Xeon)."]}